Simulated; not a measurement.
{"formula": "Pd2Au2Sn", "space_group": "Imma", "property": "orbital make-up of the electronic states", "method": {"name": "r²SCAN, with Löwdin's projections of the states", "program": "our DFT code", "known_error": "In our tests on 61 crystals, our DFT code and VASP agreed within 0.05 eV on a centre and 1 point on a share nine times in ten, but another choice of orbitals often changes a share by 10 to 60% of itself, and typically moves a centre by 0.1 eV, or by 0.3 for an early metal's d and 0.7 for a metal's p."}, "notes": ["Our DFT code projects the states on free atoms' orbitals, made orthogonal by Löwdin's method, and our own script averages over energy, so counts and shares are approximate.", "A shell's centre is the mean energy of the middle 80% of its filled states, over all its element's atoms, and its marks are the means around their 10% and 90% points. Its count includes its share of the bonds, so a formally empty shell has one too.", "Energies are from the Fermi level, and states are counted down to −12 eV, or −17 for Sn 5s and Sn 5p. A shell may have gaps between its marks, so its centre is a mean and needn't be a level. Weight in a distant band can pull a mark far out, and the centre too.", "Densities of states are of both spins, and are converged to about 5%, except beside narrow peaks and in dips. Those at the Fermi level are averaged over about 0.1 eV, so beside a steep edge they take in its tail.", "The rest of the states lies in shells that aren't named, such as most elements' outer s, or in no orbital, as between the atoms. Most metals' empty p shells aren't projected on, so their neighbours' counts and shares take in part of that weight.", "These states are calculated without spin–orbit coupling, which would split Au 5d and Sn 5p."], "structure": {"cell": {"a": 4.572, "b": 5.783, "c": 13.331}, "sites": [["Pd", "8h", 0, 0.0021, 0.1856], ["Au", "4e", 0, 0.25, -0.0003], ["Au", "4e", 0, 0.25, 0.6255], ["Sn", "4e", 0, 0.25, 0.3692]], "relaxed_in": "r²SCAN", "starting_structure": "a calculated one from the Alexandria database"}, "values": {"filled_shells": {"Pd 4d": {"electrons_per_atom": 9.4, "centre_eV": -2.81, "lower_mark_eV": -5.2, "upper_mark_eV": -1.2}, "Au 5d": {"electrons_per_atom": 9.7, "centre_eV": -4.41, "lower_mark_eV": -5.9, "upper_mark_eV": -2.2}, "Sn 5s": {"electrons_per_atom": 1.5, "centre_eV": -7.75, "lower_mark_eV": -9.8, "upper_mark_eV": -1.4}, "Sn 5p": {"electrons_per_atom": 2.6, "centre_eV": -4.08, "lower_mark_eV": -6.6, "upper_mark_eV": -0.6}}, "states_at_the_fermi_level_per_eV_per_atom": 0.42, "mean_states_per_eV_per_atom_in_ranges_from_the_fermi_level": {"−1.5 to 0 eV": 0.66, "−0.3 to 0 eV": 0.4, "0 to 0.3 eV": 0.41, "0 to 1.5 eV": 0.34}, "shares_at_the_fermi_level_percent": {"Pd 4d": 31, "Sn 5p": 28, "Au 5d": 11, "Sn 5s": 6, "the rest": 24}, "states_at_the_fermi_level_per_eV_per_atom_of_its_element": {"Pd 4d": 0.33, "Au 5d": 0.11, "Sn 5s": 0.12, "Sn 5p": 0.59}}, "ground_state": {"method": "r²SCAN", "program": "our DFT code", "energy_above_hull_meV_per_atom": 66, "magnetic_order": "none"}, "notes_on_the_results": {"notes": ["Within 1.5 eV of the Fermi level the density of states, per eV and atom and averaged over about 0.1 eV, is highest (1.20) at −1.35 eV. Within 1.5 eV of the Fermi level it is lowest (0.27) at the upper end of that range."]}, "run_times": {"this_property": ["Our DFT code, r²SCAN single point with density of states (10 atoms, 8×8×8 k-mesh, 15×15×15 k-mesh for the density of states): 61 s on 16 vCPUs (AMD EPYC)."]}}